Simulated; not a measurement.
{"property": "capture of carriers at a defect's level", "host": "Hf₀.₅Zr₀.₅O₂ in hafnia's polar orthorhombic form, with Hf and Zr in alternate (001) planes", "formula": "HfZrO4", "space_group": "Pc", "defect": "Y on a site of Hf next to an interstitial H", "symbol": "Y_Hf–H_i", "level": "(-1/-2)", "method": "Every value is calculated by DFT, and not measured, in our plane-wave PAW DFT code. Each is under its method's name: the screened hybrid HSE06; DD-r²SCAN, which is r²SCAN with a share of 1/ε∞ = 0.205 of unscreened exact exchange; the middle-range hybrid HISS; or plain r²SCAN, whose gap is too narrow. The cell has 144 sites, on r²SCAN's lattice, with one mean-value k-point and smooth cutoffs centred on 510 eV (HSE06 and HISS) and 540 eV (DD-r²SCAN and r²SCAN). Each charge's start came from a search of many sites, shapes and spins in r²SCAN and HSE06, on an earlier build. HSE06 relaxed those starts. To find two states that a downhill path joins, one charge's structure is then given the other charge and relaxed. Each method relaxed both states at those spins, and followed each along the line through the minima, with closed shells kept unpolarised. Lower electronic states were searched for at both minima's structures, and not at the other points. The points take a looser SCF tolerance than the default, which moved a test's energy by under 0.2 meV. Where the carrier leaves its orbital on the defect, the difference of the two curves is extended as a straight line. Levels have Kumagai and Oba's correction (Phys. Rev. B 89, 195205), and count from that method's own band edges. The ions beyond the cell are added, as a second vibration that a point charge displaces, to the relaxation energies, Huang–Rhys factors, light, barriers and cross-sections. Cross-sections follow Alkauskas, Yan and Van de Walle (Phys. Rev. B 90, 075202), on each method's anharmonic curves. All take HSE06's electron–phonon coupling with the bands within 26 meV of the edge, uncorrected for the cell's charge, and a point charge's Sommerfeld factor at HSE06's harmonic mean mass. That analysis is by our own code. There is no spin–orbit coupling, dispersion term, vibrational entropy or narrowing of the gap by vibrations.", "lab_check": {"result": "This kind missed most of the marks that were set before it was compared with measurements. Only its levels passed. The figures are HSE06's, mostly for Si, Ge and GaN, and no gate oxide or silicon nitride was checked.", "levels": "Passed in HSE06 and DD-r²SCAN, and missed in the other two. 55 of 57 were found, and missed by 0.13 eV on average (10% of the gap), and by up to 0.67. DD-r²SCAN's missed by 0.13, HISS's by 0.18 and r²SCAN's by 0.28. Differences within a host missed by 0.14 eV, which is 90% of their mean size, though those over 0.2 eV had the right sign in 93% of pairs. The only three in oxides (Ga₂O₃ and ZnO) were all about 0.4 eV too shallow (34 to 71% of their depth). HSE06's gaps of GaN and AlN are 8% too narrow, and the other hybrids' 5 to 16% too wide. Oxides' gaps may be further off.", "relaxation_energies": "Missed. 20 were too large by 0.17 eV on average (53% of the measured mean), as an offset and not a factor, and the other hybrids' were larger still. In GaN about 0.07 eV of that comes from how the measured ones are defined. Changes within a host were good to 28%, and those over 0.1 eV had the right sign in 96% of pairs. Ten phonon energies were 37% too low, largely as they leave out the ions beyond the cell.", "light": "Missed. All 16 energies were too low, by 0.45 eV on average (17%; DD-r²SCAN's missed by 12% and HISS's by 11%) and by up to 1.3 in ZnO, though changes over 0.2 eV within a host all had the right sign. Ten widths in GaN were within 11% on average, but their order was unreliable.", "cross_sections": "Missed badly. 30 of 44 got a value. The 16 that release under three times their relaxation energy were off by a median factor of 10, and by up to 10⁵. The other 14 were off by a median factor of about 6,000, and by up to 10¹⁰ or more, nearly all too low, as were all 7 at attractive centres.", "barriers": "Missed. The cross-sections' own had a value for only 11, which missed by 0.02 eV on average, or as much as their size. Of the 16 classical barriers on the curves, 8 were under 0.1 eV, and the rest were 0.12 to 2.3 eV. So a high barrier or a small cross-section here doesn't show that the real capture is slow."}, "known_error": "A random sample, of 69 levels of 25 defects, was repeated in HSE06 in a cell about twice as large, at one k-point. In gaps over 2 eV the levels moved by 0.3% of the gap on average, the relaxation energies by 1.5% of their mean and the barriers by 5% of theirs. In narrower gaps those were 1.3%, 7% and 27%, the last mostly in a few cases. Cross-sections typically moved under twofold, but at worst by over 10⁵ (in Ge). By the later, fuller set of those repeats, about one in nine distances between the minima, and one in seven Huang–Rhys factors, moved by 10% or more. Searching 26 crossings in all coordinates changed their barriers by about 20% of their mean, and lowered 5 by over 0.1 eV. In a small cell, VASP's HSE06 repeated 172 sums of the two relaxation energies to 0.3% of their mean in the wider gaps, and to 0.5% in the narrower. In one more it ended in another electronic state, and was 55% higher. A barrier that rests on an extended curve is rough. Searching 61 defects again, with three times the random moves, found a lower state at 7 of their 183 stable charges (4%).", "definitions": "Q is the mass-weighted distance along the straight line from the higher charge's minimum (x = 0) to the lower's (x = 1). A charge's relaxation energy is its energy at the other's structure above its own minimum. Its phonon energy is from the cell's curvature along Q about that minimum, and its Huang–Rhys factor counts the phonons in its relaxation. A barrier on the curves is the least classical energy at which the two states meet, with the carrier at its band's edge. Tunnelling or a crossing off the line can make a real activation energy far lower, and a repulsive centre's field adds to it. Marcus's is (released − λ)²/4λ, for the mean relaxation energy λ, where the two are within twofold. A capture is inverted if it releases more than the final charge's relaxation energy. Light's energies are vertical ones, between the level and that band's edge. They're given where they lie in the gap and both charges keep the carrier on the defect, and don't show that it glows. A width is at half height, for a Gaussian. It takes one vibration along the line for all those in the cell, and so is narrower than they would give wherever soft and stiff ones both take part. A cross-section is for direct capture by many phonons alone, into one final structure, and is the coefficient over √(3kT/m), with the density-of-states mass. It leaves out capture through excited or hydrogen-like states, other vibrations, Auger capture and light, so a real one can be far larger. The carrier is taken to be in its band, though many oxides trap holes by themselves. A host's atom between the sites, with an empty site beside it, has sometimes just swung aside by about 1 Å, with its bonds whole. A small v is a vacancy.", "notes_with_values_in_HSE06_unless_they_name_another_method": ["In this host HSE06 traps a hole with no defect, about 0.35 eV from its band's edge. So a defect binds one only by as much as its level is deeper than that.", "Some of these results are doubtful; see the notes after them."], "band_gap_eV": {"HSE06": 5.62, "DD-r²SCAN": 6.33, "HISS": 6.49, "r²SCAN": 4.47}, "level_above_valence_band_eV": {"HSE06": 2.59, "DD-r²SCAN": 2.9, "HISS": 3.14, "r²SCAN": 1.79}, "distance_between_the_minima_u½Å": {"HSE06": 6.05, "DD-r²SCAN": 6.11, "HISS": 6.15, "r²SCAN": 6.14}, "longest_move_of_an_atom_Å": {"HSE06": 0.7, "DD-r²SCAN": 0.71, "HISS": 0.73, "r²SCAN": 0.71}, "part_of_each_relaxation_energy_from_ions_beyond_the_cell_eV": 0.29, "states": [{"charge": -1, "net_spin_μB": 1, "structure_in_HSE06": "One H lies between the sites, with 1 O at 1.01 Å. One Y lies on a 7-fold site of Hf, with 7 O at 2.19 to 2.34 Å and 1 H at 2.40 Å. Those two atoms are 2.40 Å apart.", "relaxation_energy_eV": {"HSE06": 1.93, "DD-r²SCAN": 1.93, "HISS": 2.13, "r²SCAN": 1.62}}, {"charge": -2, "net_spin_μB": 0, "structure_in_HSE06": "One H lies between the sites, with 1 Zr at 2.00 Å, 1 Hf at 2.09 Å, 5 O at 2.18 to 2.38 Å and 1 Y at 2.38 Å. One Y lies on a 7-fold site of Hf, with 7 O at 2.23 to 2.44 Å and 1 H at 2.38 Å. Those two atoms are 2.38 Å apart. Of the host's other atoms, these have drawn together: Zr–O from 3.23 to 2.32 Å.", "relaxation_energy_eV": {"HSE06": 3.5, "DD-r²SCAN": 3.73, "HISS": 3.98}}], "electron_capture": {"reaction": "Y_Hf–H_i(-1) + e⁻ → Y_Hf–H_i(-2)", "centre": "repulsive", "energy_released_eV": {"HSE06": 3.03, "DD-r²SCAN": 3.43, "HISS": 3.36, "r²SCAN": 2.67}, "Marcus's_barrier_eV": {"HSE06": 0.01, "DD-r²SCAN": 0.03, "HISS": 0.01}, "absorbed_light_that_frees_the_carrier_eV": {"HSE06": 4.96, "DD-r²SCAN": 5.36, "HISS": 5.49, "r²SCAN": 4.3}}, "hole_capture": {"reaction": "Y_Hf–H_i(-2) + h⁺ → Y_Hf–H_i(-1)", "centre": "attractive", "energy_released_eV": {"HSE06": 2.59, "DD-r²SCAN": 2.9, "HISS": 3.14, "r²SCAN": 1.79}, "Marcus's_barrier_eV": {"HSE06": 0.0, "DD-r²SCAN": 0.0, "HISS": 0.0}, "emitted_light_eV": {"HSE06": 0.66, "DD-r²SCAN": 0.97, "HISS": 1.01, "r²SCAN": 0.17}}, "agreement_between_methods": {"the_level_lies": {"in the gap's lower half": "HSE06, DD-r²SCAN, HISS and r²SCAN"}, "the_electron's_capture_is": {"not inverted": "HSE06, DD-r²SCAN and HISS"}, "the_hole's_capture_is": {"inverted": "HSE06, DD-r²SCAN and HISS"}}, "atoms_in_HSE06": {"orbital_that_takes_the_carrier": "By Löwdin's projections at x = 0.67 and one k-point, which can make like atoms differ, it has 30% on H1 (mostly s), 24% on O1 (mostly p) and 11% on Zr2 (mostly d), and 2% on the half of the atoms that is furthest from the defect.", "bonds_and_near_distances_that_change_most_Å_from_-1_to_-2": ["O1–H1 1.009 → 2.183", "Zr3–O1 3.231 → 2.315", "Zr2–H1 2.618 → 1.995", "H1–Hf1 2.405 → 2.087", "O14–Hf1 2.209 → 2.393", "Zr3–O15 2.135 → 2.309"], "columns": "atom | place at x = 0, in Å from the defect's middle | move to x = 1, in Å | moments at x = 0 and 1, in μB | Bader charges likewise", "nearest_atoms": ["H1 | -0.19 -1.18 -0.08 | -0.13 -0.15 0.61 | 0.08 0.00 | 0.42 -0.56", "Y1 | 0.19 1.18 0.08 | -0.09 -0.22 0.01 | 0.02 0.00 | 2.26 2.26", "O1 | -0.71 -0.68 -0.77 | -0.41 0.33 -0.47 | 0.08 0.00 | -1.33 -1.39", "O2 | -1.28 2.17 1.37 | -0.03 -0.04 -0.01 | 0.00 0.00 | -1.39 -1.39", "O3 | 1.32 2.55 -1.29 | -0.05 -0.07 0.02 | 0.00 0.00 | -1.40 -1.40", "O4 | 1.47 2.54 1.36 | -0.03 -0.06 -0.01 | 0.00 0.00 | -1.39 -1.39", "O5 | 0.75 0.12 2.00 | -0.03 0.00 0.11 | 0.02 0.00 | -1.38 -1.36", "O6 | 1.97 0.03 -0.75 | -0.06 -0.06 -0.03 | 0.00 0.00 | -1.39 -1.39", "O7 | 1.19 -2.61 -1.26 | 0.01 0.01 -0.02 | 0.01 0.00 | -1.40 -1.40", "O8 | -1.47 2.13 -1.27 | -0.03 0.09 0.01 | 0.00 0.00 | -1.39 -1.37", "Hf1 | -2.54 -1.68 0.06 | 0.20 0.08 0.03 | 0.05 0.00 | 2.75 2.72", "O9 | -1.43 -2.98 -1.25 | 0.05 0.02 0.01 | 0.00 0.00 | -1.39 -1.40", "Zr1 | -0.15 -1.67 -2.62 | -0.05 0.06 0.02 | 0.03 0.00 | 2.72 2.73", "O10 | 1.46 -2.67 1.28 | -0.01 0.00 0.01 | 0.03 0.00 | -1.41 -1.39", "Zr2 | -0.18 -1.63 2.50 | -0.01 0.00 0.00 | 0.40 0.00 | 2.43 2.66", "O11 | -1.96 -0.60 1.77 | -0.03 -0.01 0.12 | 0.02 0.00 | -1.38 -1.37", "O12 | -1.32 -3.12 1.31 | 0.00 -0.04 0.03 | 0.04 0.00 | -1.42 -1.39", "Hf2 | 0.16 -3.96 0.04 | 0.01 0.02 -0.02 | 0.05 0.00 | 2.75 2.77", "O13 | -1.92 -0.63 -3.25 | -0.01 0.04 -0.26 | 0.00 0.00 | -1.37 -1.35", "Zr3 | -2.80 1.07 -2.52 | 0.11 -0.15 0.15 | 0.01 0.00 | 2.73 2.74", "O14 | -4.07 -2.63 -1.22 | 0.03 0.01 -0.04 | 0.00 0.00 | -1.39 -1.39", "O15 | -3.84 2.44 -3.78 | 0.04 -0.04 0.02 | 0.00 0.00 | -1.39 -1.40"]}, "host_crystal": {"primitive_cell_Å": ["0.0000 5.0511 0.0000", "-0.0077 0.0000 5.0781", "5.2654 0.0000 -0.0080"], "supercell_matrix": [[-2, 1, -1], [1, -2, -1], [-1, -2, 1]], "nearest_image_Å": 12.5, "means_over_directions_in_r²SCAN": {"optical_permittivity": 4.88, "static_permittivity": 23.6, "mean_longitudinal_optical_phonon_meV": 83}, "masses_of_one_band_and_valley_in_HSE06": {"electron": {"density_of_states": 1.8, "harmonic_mean": 1.8}, "hole": {"density_of_states": 2.5, "harmonic_mean": 1.7}}}, "notes_on_the_results": {"notes_with_values_in_HSE06_unless_they_name_another_method": ["This Y_Hf–H_i(-1) lies 0.08 eV above the lowest that was found at that charge, and so is metastable. The level between the two charges' lowest states is at 2.67 eV from the valence band's edge.", "Y_Hf–H_i(-1) is never the lowest charge (a negative U), by at least 1.36 eV: 0 and -2 are equal at 4.03 eV from the valence band's edge.", "At the other charge's structure Y_Hf–H_i(-2) has a lower electronic state than the one whose values are given: by 0.06 eV in HSE06 (net spin 0 μB), 0.12 eV in DD-r²SCAN (net spin 0 μB) and 0.19 eV in HISS (net spin 0 μB).", "In HSE06, DD-r²SCAN, HISS and r²SCAN the two states didn't keep one localised orbital and their own minima along the line, so there are no curves."]}, "run_times": ["HSE06 relaxation and search for lower electronic states in our DFT code, 4 runs (145 atoms): 32 to 48 s each on one H100.", "HSE06 in our DFT code: both charges' relaxations, the points of both curves, and the searches for lower electronic states (145 atoms): 268 s on one H100.", "HSE06 relaxation of the perfect supercell, and band edges in the primitive cell, in our DFT code (144 atoms): 24 s on one H200.", "HSE06 electron–phonon couplings with the band edges in our DFT code (145 atoms): 71 s on one H100.", "DD-r²SCAN in our DFT code: both charges' relaxations, the points of both curves, and the searches for lower electronic states (145 atoms): 279 s on one H100.", "DD-r²SCAN relaxation of the perfect supercell, and band edges in the primitive cell, in our DFT code (144 atoms): 24 s on one H200.", "HISS in our DFT code: both charges' relaxations, the points of both curves, and the searches for lower electronic states (145 atoms): 344 s on one H100.", "HISS relaxation of the perfect supercell, and band edges in the primitive cell, in our DFT code (144 atoms): 34 s on one H200.", "r²SCAN in our DFT code: both charges' relaxations, the points of both curves, and the searches for lower electronic states (145 atoms): 1,141 s on 32 vCPUs (AMD EPYC 9755).", "r²SCAN relaxation of the perfect supercell, and band edges in the primitive cell, in our DFT code (144 atoms): 17 s on 32 vCPUs (AMD EPYC)."]}